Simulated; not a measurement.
{"formula": "ZnSb2O6", "space_group": "P4_2/mnm", "property": "Seebeck coefficient against doping and temperature", "of": {"carriers": "holes"}, "method": {"name": "Boltzmann equation at a constant relaxation time, on r²SCAN's bands with spin–orbit coupling", "program": "The DFT code and BoltzTraP2 26.3.1", "known_error": "In our only tests with gaps over 1 eV in r²SCAN, on three oxides and TiCoSb, whose gaps reach 2.2 eV, it fell short of all 14 measured coefficients, typically by a third. Our checks add no k-points between the lines that a note describes, so a value can occasionally be off by several times what they show, above all where many bands cross near an edge, as in a supercell."}, "notes": ["Each mass is that of one parabolic band with as many holes and the same conductivity or Seebeck coefficient.", "The values without an axis are for grains of all orientations side by side.", "While one sign of carrier conducts, the coefficient depends on how the relaxation time changes with energy, and not on its length. The second set of values has scattering in proportion to the density of states, which in doped crystals missed measurements by more, nearly always falling short, and sometimes had the wrong sign.", "Doping only moves the Fermi level in the static crystal's bands, which is crude at 10²¹ per cm³. Phonon drag and polarons are left out, and whether the crystal can be so doped or so heated isn't calculated.", "The remaining notes are on the crystal's structure and ground state.", "The gap of an oxide of Zn, Cd, In or tetravalent Sn in r²SCAN is often half the real one."], "caution": "Some of these results are doubtful; see the notes after them.", "structure": {"cell": {"a": 4.682, "c": 9.294}, "sites": [["Zn", "2a", 0, 0, 0], ["Sb", "4e", 0, 0, 0.3322], ["O", "4f", 0.3111, 0.3111, 0], ["O", "8j", 0.3007, 0.3007, 0.3267]], "relaxed_in": "r²SCAN", "starting_structure": "a measured one from the Crystallography Open Database"}, "values": {"net_doping_per_cm3": [1e+18, 1e+19, 1e+20, 1e+21], "seebeck_coefficient_microvolt_per_K": {"300 K": [738, 540, 342, 151], "600 K": [803, 604, 406, 209], "900 K": [835, 637, 438, 240]}, "seebeck_coefficient_with_scattering_by_density_of_states_microvolt_per_K": {"300 K": [706, 508, 311, 126], "600 K": [772, 573, 375, 178], "900 K": [766, 608, 410, 212]}, "seebeck_coefficient_by_axis_microvolt_per_K": {"a": {"300 K": [738, 540, 342, 151], "600 K": [802, 604, 406, 208], "900 K": [834, 636, 437, 239]}, "c": {"300 K": [728, 530, 333, 149], "600 K": [812, 614, 416, 223], "900 K": [850, 655, 456, 260]}}, "conductivity_over_relaxation_time_1e18_per_ohm_m_s": {"300 K": [0.018, 0.18, 1.8, 17], "600 K": [0.016, 0.16, 1.6, 15], "900 K": [0.013, 0.13, 1.3, 13]}, "conductivity_over_relaxation_time_by_axis_1e18_per_ohm_m_s": {"a": {"300 K": [0.025, 0.25, 2.5, 25], "600 K": [0.022, 0.22, 2.2, 22], "900 K": [0.019, 0.19, 1.9, 18]}, "c": {"300 K": [0.0024, 0.024, 0.24, 2.2], "600 K": [0.0022, 0.021, 0.21, 2.1], "900 K": [0.0019, 0.019, 0.19, 1.9]}}, "undoped_seebeck_coefficient_microvolt_per_K": {"900 K": -668}, "undoped_seebeck_coefficient_with_scattering_by_density_of_states_microvolt_per_K": {"900 K": -868}, "undoped_seebeck_coefficient_by_axis_microvolt_per_K": {"a": {"900 K": -559}, "c": {"900 K": -885}}, "undoped_conductivity_over_relaxation_time_1e18_per_ohm_m_s": {"900 K": 0.00053}, "undoped_conductivity_over_relaxation_time_by_axis_1e18_per_ohm_m_s": {"a": {"900 K": 0.00053}, "c": {"900 K": 0.00054}}, "undoped_carriers_of_each_sign_per_cm3": {"900 K": 4700000000000000.0}, "fermi_level_below_the_valence_band_top_eV": {"300 K": [-0.16, -0.1, -0.04, 0.04], "600 K": [-0.37, -0.25, -0.13, 0.0], "900 K": [-0.6, -0.42, -0.24, -0.06]}, "conductivity_mass_in_electron_masses": {"300 K": [1.6, 1.6, 1.6, 1.6], "600 K": [1.8, 1.8, 1.8, 1.9], "900 K": [2.2, 2.2, 2.2, 2.3]}, "seebeck_mass_in_electron_masses": {"300 K": [6.6, 6.6, 6.6, 6.2], "600 K": [5.5, 5.5, 5.5, 5.2], "900 K": [4.7, 4.7, 4.7, 4.5]}, "highest_power_factor_over_relaxation_time_1e10_W_per_m_K2_s": {"300 K": 40, "600 K": 66, "900 K": 72}, "doping_at_that_power_factor_per_cm3": {"300 K": 9e+20, "600 K": 1e+21, "900 K": 1e+21}, "seebeck_coefficient_at_that_power_factor_microvolt_per_K": {"300 K": 160, "600 K": 209, "900 K": 240}, "gap_of_these_bands_eV": 1.66}, "ground_state": {"method": "r²SCAN", "program": "dft", "energy_above_hull_meV_per_atom": 0, "magnetic_order": "none"}, "notes_on_the_results": {"notes": ["The bands have a gap of 1.66 eV, against a gap of 1.65 eV without spin–orbit coupling.", "Within 0.3 eV of their top, the valence bands have maxima at a point near k = (0.44, 0, 0) (4 valleys), at Γ (one valley, 0.01 eV lower), at R (2 valleys, 0.03 eV lower), at a point near k = (0.25, 0.25, 0.42) (4 valleys, 0.16 eV lower) and further off at other points. Here k is in the reciprocal axes of the conventional cell. Valleys with a barrier of under 15 meV between them count as one. Where two bands cross, the interpolation can make the crossing look like a valley.", "The sums count the calculated bands' states within 1.2 eV of the band edges, with BoltzTraP2's limit on the Fermi function's argument (fd._FD_XMAX) set to 60. For the second set, our script finds the mean squared velocity at each energy in bins of 0.005 meV, on up to eight randomly shifted k-meshes.", "BoltzTraP2 interpolated the bands from 497 k-points that symmetry leaves distinct, and misses further points near the edges by about 2 meV. The crystal's lattice planes lie up to 9.3 Å apart, so each k-point near a band edge was put on a line of 12 across the zone, at right angles to those planes. As a check, the sums were repeated with lines of half as many, and with a Fourier series that is smoother from one line to the next, each time with other random shifts. That changes the given tables of Seebeck coefficients and conductivities by 2% or less, with a coefficient's size taken as at least 86 μV/K and at most 500.", "At 900 K and light doping, the undoped crystal's own electrons and holes shrink the second set's values. Those values then hang on the gap.", "The undoped values hang on the gap, and the coefficient above all on the assumption that electrons and holes have the same relaxation time. At 900 K they hold only for a perfect crystal, since a real one's defects can outnumber so few carriers. At 300 and 600 K so few carriers cross the gap that they aren't given.", "The highest power factor is sought among the dopings of 10¹⁷ to 10²¹ per cm³ that give the coefficient the carriers' own sign, and leave the Fermi level within 0.5 eV of the gap. At 600 and 900 K it is still rising at one of those limits."]}, "run_times": {"this_property": ["r²SCAN+SOC single point with band energies, 4 runs (18 atoms, 75 k-points): from 16 s (bands at 30 k-points) to 2.9 min (bands at 205 k-points) on 16 vCPUs, summing to 4.8 min.", "BoltzTraP2, band interpolation and Boltzmann transport, 3 runs (18 atoms, 13 bands): from 14 s to 15 s (both of those: 497 irreducible k-points) on 4 vCPUs (Intel Xeon), summing to 44 s.", "BoltzTraP2, band interpolation and search for valleys (18 atoms, 13 bands, 298 irreducible k-points): 3 s on 4 vCPUs (AMD EPYC).", "Together these used 80 vCPU-minutes."]}}